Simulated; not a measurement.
{"formula": "CoIrPt14", "space_group": "Amm2", "property": "Bader charges", "method": {"name": "r²SCAN, with Bader's analysis of the density", "program": "our DFT code", "known_error": "In our tests on over 100 crystals, our DFT code's and VASP's mean charges of an element differed by 0.01 e in the median, and by about 0.3 e at most, in perchlorates, where our DFT code's match a calculation with all the electrons."}, "notes": ["Sites are numbered by element in the order of the structure's list, and are given only where an element's atoms differ by 0.05 e or more.", "A Bader charge is not an oxidation state: in a salt it's usually smaller, and in an alloy it also counts how the atoms share the space.", "Our own script averages the atoms' charges, and gives any maximum of the density on a bond between two like atoms of a non-metal or metalloid to those atoms.", "Electrons between the atoms, as in an electride, count as an atom's unless the density has a maximum there.", "The values leave out spin–orbit coupling.", "The remaining notes are on the crystal's structure and ground state.", "r²SCAN puts the magnetic metals Cr, Fe and Co too low in energy beside many of their compounds, so one that has been made can seem unstable, most of all where that element is among its competing phases.", "r²SCAN can give a metal moments that are too large, or that the real one lacks, and can choose the wrong order."], "structure": {"cell": {"a": 9.157, "b": 5.51, "c": 9.574}, "sites": [["Co", "2a", 0, 0, 0], ["Ir", "2a", 0, 0, 0.4952], ["Pt", "2b", 0.5, 0, 0.1622], ["Pt", "2b", 0.5, 0, 0.6636], ["Pt", "4c", 0.2468, 0, 0.8299], ["Pt", "4c", 0.2475, 0, 0.3299], ["Pt", "4d", 0, 0.2507, 0.2489], ["Pt", "4e", 0.5, 0.2502, 0.9134], ["Pt", "8f", 0.2415, 0.2486, 0.0776]], "relaxed_in": "r²SCAN", "starting_structure": "a calculated one from the Alexandria database"}, "values": {"mean_charges_e": {"Co": 0.78, "Ir": 0.06, "Pt": -0.06}, "charges_of_unlike_sites_e": {"Pt1": -0.05, "Pt2": -0.03, "Pt3": -0.05, "Pt4": -0.01, "Pt5": -0.14, "Pt6": -0.02, "Pt7": -0.08}, "mean_basin_volumes_Å3": {"Co": 9.8, "Ir": 15.3, "Pt": 15.5}}, "ground_state": {"method": "r²SCAN", "program": "our DFT code", "energy_above_hull_meV_per_atom": 63, "magnetic_order": "ferromagnetic"}, "run_times": {"this_property": ["Our DFT code, r²SCAN single point with Bader charges (16 atoms, 1,008 k-points, spin-polarised): 5.6 min on 16 vCPUs (Intel Xeon)."]}}